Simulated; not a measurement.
{"formula": "Ba2Au3GaSb4", "space_group": "P-4m2", "property": "plasma frequency and Fermi velocity", "method": {"name": "r²SCAN+rVV10", "program": "The DFT code and BoltzTraP2 26.3.1", "known_error": "In our tests on 28 metals, its plasma frequencies missed the measured ones by 13% in the median and were mostly too high, most of all in the magnets Fe and FeSn, at 1.7 and 2.6 times the measured."}, "notes": ["BoltzTraP2 interpolated the bands from 196 irreducible k-points. The sums over the Fermi surface are at 300 K, without spin–orbit coupling. The plasma frequency is Drude's, unscreened. All electrons are taken to have one mean free path λ, which isn't calculated. Correlations that make electrons heavier are left out."], "values": {"plasma_frequency_eV": 4.67, "rms_fermi_velocity_1e5_m_per_s": 9.33, "resistivity_times_mean_free_path_1e-16_ohm_m2": 22.1, "lowest_plasma_frequency_eV": 1.43, "highest_plasma_frequency_eV": 5.63, "resistivity_times_mean_free_path_along_best_axis_1e-16_ohm_m2": 15.5, "resistivity_times_mean_free_path_along_worst_axis_1e-16_ohm_m2": 152}, "structure": {"cell": {"a": 4.964, "c": 10.823}, "sites": [["Ba", "2g", 0, 0.5, 0.2462], ["Au", "1a", 0, 0, 0], ["Au", "2g", 0, 0.5, 0.6245], ["Ga", "1b", 0.5, 0.5, 0], ["Sb", "1c", 0.5, 0.5, 0.5], ["Sb", "1d", 0, 0, 0.5], ["Sb", "2g", 0, 0.5, 0.8752]], "relaxed_in": "r²SCAN+rVV10", "starting_structure": "a calculated one from the Alexandria database"}, "ground_state": {"method": "r²SCAN+rVV10", "program": "dft", "energy_above_hull_meV_per_atom": 53, "magnetic_order": "none"}, "notes_on_the_results": {"notes": ["The plasma frequency is 5.63 eV in the ab plane and 1.43 along c, with a root mean square of 4.67. On their own k-mesh, these sums have 0.26 states per eV and atom at the Fermi level.", "The resistivity times λ is 15.5 × 10⁻¹⁶ Ω m² in the ab plane and 152 along c, with a harmonic mean of 22.1."]}, "run_times": {"this_property": ["r²SCAN+rVV10 single point with band energies, 5 runs (10 atoms, 192 k-points): from 10 s (bands at 40 k-points) to 46 s (bands at 320 k-points) on 16 vCPUs (AMD EPYC), summing to 2.4 min.", "BoltzTraP2, band interpolation and Boltzmann transport, 3 runs (10 atoms, 6 bands): from 6 s (40 irreducible k-points) to 6 s (196 irreducible k-points) on 4 vCPUs (AMD EPYC), summing to 18 s.", "Together these used 39 vCPU-minutes."]}}